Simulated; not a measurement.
{"formula": "Na2TlPuCl8", "space_group": "P2/m", "property": "electric field gradients and quadrupole couplings", "method": {"name": "r²SCAN+U (U = 1 eV on Pu)", "program": "dft", "known_error": "In our tests on 74 crystals, none a known magnet or with a U, 83 quadrupole couplings lay typically 10% from the measured ones, but small ones can be far off, and in four salts with nearly degenerate d orbitals Fe's Mössbauer splittings were mostly 1.6 to 3 times too large."}, "notes": ["The gradients are for atoms at rest. Vzz is the tensor's principal value of largest size. A coupling is the size of eQVzz/h, for the isotope's tabulated quadrupole moment Q (Stone, IAEA, INDC(NDS)-0833, 2021). A site's number counts its element's sites in the structure's order.", "Spin–orbit coupling is left out, which can move the gradients at and beside Tl and Pu. In our tests it moved some heavy elements' by next to nothing, and Bi's in Bi₂Se₃ by over half.", "We haven't compared a gradient at Tl with measurement, so the known error doesn't cover it.", "The gradients are those of the magnetic state, whose order, uneven filling of the orbitals or slight distortion can give a site a gradient or an asymmetry that the structure's symmetry forbids. Where it makes a site's atoms differ, the largest is given. An NQR line leaves out the hyperfine field of that order, which would split it.", "The remaining notes are on the crystal's structure and ground state.", "The ground state's two gaps alone don't show whether spin–orbit coupling has inverted the bands.", "With spin–orbit coupling a gap in r²SCAN+U is usually too narrow, unless the bands are inverted, so it needn't be nearer the real one than the gap without.", "r²SCAN+U can choose the wrong magnetic order, or give one to a crystal that really has none."], "caution": "Some of these results are doubtful; see the notes after them.", "structure": {"cell": {"a": 6.261, "b": 8.349, "c": 6.418, "beta": 92.96}, "sites": [["Na", "2i", 0, 0.249, 0], ["Tl", "1g", 0.5, 0, 0.5], ["Pu", "1h", 0.5, 0.5, 0.5], ["Cl", "2m", 0.2513, 0, 0.1815], ["Cl", "2n", 0.2332, 0.5, 0.163], ["Cl", "4o", 0.2754, 0.2425, 0.6588]], "relaxed_in": "r²SCAN+U (U = 1 eV on Pu)", "starting_structure": "a calculated one from the Alexandria database"}, "values": {"sites": {"Na": {"Vzz_1e21_V_per_m2": 0.38, "asymmetry": 0.05, "isotope": "23Na", "quadrupole_coupling_size_MHz": 0.968, "highest_NQR_line_MHz": 0.484}, "Tl": {"Vzz_1e21_V_per_m2": -21.9, "asymmetry": 0.37}, "Pu": {"Vzz_1e21_V_per_m2": null}, "Cl1": {"Vzz_1e21_V_per_m2": 21.0, "asymmetry": 0.14, "Vzz_axis": "towards a neighbouring Tl", "isotope": "35Cl", "quadrupole_coupling_size_MHz": 41.4, "highest_NQR_line_MHz": 20.8}, "Cl2": {"Vzz_1e21_V_per_m2": 3.93, "asymmetry": 0.52, "Vzz_axis": "towards a neighbouring Pu", "isotope": "35Cl", "quadrupole_coupling_size_MHz": 7.75, "highest_NQR_line_MHz": 4.05}, "Cl3": {"Vzz_1e21_V_per_m2": 9.47, "asymmetry": 0.96, "Vzz_axis": "towards a neighbouring Tl", "isotope": "35Cl", "quadrupole_coupling_size_MHz": 18.7, "highest_NQR_line_MHz": 10.7}}}, "ground_state": {"method": "r²SCAN+U", "program": "dft", "energy_above_hull_meV_per_atom": 30, "magnetic_order": "antiferromagnetic", "kind_of_order_is_decided_in_this_method": false}, "notes_on_the_results": {"notes": ["In 10²¹ V/m², Vzz comes out as +35.0 (asymmetry 0.89) at Pu. That isn't given as a value, since the f shell may be partly filled, and this calculation can't be relied on for which of its orbitals are filled.", "By Löwdin's projections, Cl1's p orbital along the axis of Vzz holds 1.60 electrons, and the two across it 1.94 each on average; Cl2's p orbital along the axis of Vzz holds 1.79 electrons, and the two across it 1.88 each on average; Cl3's p orbital along the axis of Vzz holds 1.71 electrons, and the two across it 1.86 each on average. These counts move charge from anions to cations, so they compare only between sites with like neighbours, and to about 0.03 electron. In our tests such counts followed large changes of a gradient, but not always those of about 10%.", "Where the asymmetry is near 1, Vzz's sign and axis say little.", "The remaining notes are on the crystal's structure and ground state.", "The ground state's moments on plutonium are the spins alone, without the orbital moments that spin–orbit coupling brings. The real moments on plutonium, and their order, may be quite different, or they may vanish.", "The magnetic order is undecided, since the lowest states are too close to rank with confidence.", "The electrons with a U may settle in several states, and this is the lowest that a search found in this cell."]}, "run_times": {"this_property": ["r²SCAN+U single point with electric field gradients (24 atoms, 54 k-points, spin-polarised): 42 s on 16 vCPUs (Intel Xeon).", "r²SCAN+U single point (24 atoms, 54 k-points, spin-polarised): 23 s on 16 vCPUs (AMD EPYC).", "Together these used 17 vCPU-minutes."]}}